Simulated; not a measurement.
{"formula": "Sc6Sn2As", "space_group": "P-62m", "property": "Mössbauer parameters", "of": {"nucleus": "119Sn"}, "method": {"name": "r²SCAN", "program": "dft", "known_error": "In our tests its isomer shifts missed 27 measured ones by 0.12 mm/s on average, and its splittings were typically a quarter off, and too large for tin(II)."}, "notes": ["The parameters are for atoms at rest. Velocities are for the γ ray of 23.87 keV. The splitting has the sign of eQVzz, for the excited level's tabulated quadrupole moment Q of −132 mb (Stone, IAEA, INDC(NDS)-0833, 2021).", "The hyperfine field rests on the calculated magnetic order, leaves out its orbital and dipolar parts, and isn't given as a value. At Sb in Pd₂MnSb it was 15% too large (Phys. Rev. C 13, OSTI 7362589).", "The isomer shift is against CaSnO₃ or SnO₂, from the density at the nucleus by a straight line that is fitted to the measured shifts of 27 sites. How well it ranks similar crystals hasn't been tested.", "Spin–orbit coupling is left out, which can move the gradients at and beside Sn. In our tests it moved some heavy elements' by next to nothing, and Bi's in Bi₂Se₃ by over half.", "The gradients are those of the magnetic state, whose order, uneven filling of the orbitals or slight distortion can give a site a gradient or an asymmetry that the structure's symmetry forbids.", "The remaining notes are on the crystal's structure and ground state.", "r²SCAN can give a metal moments that are too large, or that the real one lacks, and can choose the wrong order."], "values": {"sites": {"Sn": {"isomer_shift_mm_per_s": 1.76, "quadrupole_splitting_mm_per_s": -0.83, "Vzz_1e21_V_per_m2": 10.0, "asymmetry": 0, "Vzz_axis": "along c", "contact_hyperfine_field_T": null}}}, "structure": {"cell": {"a": 7.709, "c": 3.916}, "sites": [["Sc", "3f", 0.2498, 0, 0], ["Sc", "3g", 0.6011, 0, 0.5], ["Sn", "2c", "1/3", "2/3", 0], ["As", "1b", 0, 0, 0.5]], "relaxed_in": "r²SCAN", "starting_structure": "a calculated one from the Alexandria database"}, "ground_state": {"method": "r²SCAN", "program": "dft", "energy_above_hull_meV_per_atom": 29, "magnetic_order": "ferromagnetic"}, "notes_on_the_results": {"notes": ["At Sn the calculation gives a contact hyperfine field of −8.5 T, counted as positive along the crystal's net spin moment.", "By Löwdin's projections, Sn's valence shell holds 1.42 s and 3.50 p electrons, of which the p orbital along the axis of Vzz holds 1.08 electrons, and the two across it 1.21 each on average. These counts move charge from anions to cations, so they compare only between sites with like neighbours, and to about 0.03 electron. In our tests an imbalance of under 0.2 electron followed the gradient poorly. In a few test crystals an s electron was worth about +3.6 mm/s of shift, and a p electron −0.4."]}, "run_times": {"this_property": ["r²SCAN single point with electric field gradients, 2 runs (9 atoms, spin-polarised): 61 s (1,296 k-points) and 98 s (2,541 k-points) on 16 vCPUs (AMD EPYC).", "r²SCAN single point (9 atoms, 624 k-points, spin-polarised): 2.1 min on 4 vCPUs (AMD EPYC).", "Together these used 51 vCPU-minutes."]}}